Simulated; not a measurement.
{"formula": "Zr5Pb3", "space_group": "P6_3/mcm", "property": "relaxed structure and ground state", "method": {"name": "LDA", "program": "dft", "in_general": "The crystal is relaxed with density functional theory in a plane-wave PAW code, using LDA, the local density approximation, with spin. DFT starts from a learned potential's guess (PET-MAD or PET-OMat) where that lies near the starting structure, and from the starting structure too where the guess goes far. A few collinear magnetic orders are tried wherever a moment survives, and the relaxation keeps the starting symmetry unless such an order lowers it. All this is at 0 K, for perfectly ordered crystals, without zero-point energy, spin–orbit coupling, a Hubbard U or long-range dispersion forces.", "caveats": ["Its PAW files were made for PBE, and in tests two programs' LDA formation energies typically differed by 0.01 eV per atom, and by 0.02 in oxides."]}, "structure": {"cell": {"a": 8.482, "c": 5.746}, "sites": [["Zr", "4d", "1/3", "2/3", 0], ["Zr", "6g", 0.2468, 0, 0.25], ["Pb", "6g", 0.6094, 0, 0.25]], "relaxed_in": "LDA", "starting_structure": "a measured one from the Crystallography Open Database", "before_relaxation": {"space_group": "P6_3/mcm", "cell": {"a": 8.529, "c": 5.852}, "sites": [["Zr", "4d", "1/3", "2/3", 0], ["Zr", "6g", 0.25, 0, 0.25], ["Pb", "6g", 0.61, 0, 0.25]]}}, "values": {"volume_Å3_per_atom": 22.38, "density_g_per_cm3": 10.0, "formation_energy_eV_per_atom": -0.35, "band_gap_eV": 0.0, "magnetic_order": "none"}, "measured": ["Measured at an unlisted temperature: a = 8.529 Å and c = 5.852 Å (Monatshefte für Chemie 84, 169, 1953; COD 1522609). The relaxed volume is 2.9% smaller. In the measured cell, the relaxed fractional coordinates put every atom within 0.03 Å of its measured place."], "notes_on_the_results": {"notes": ["Relaxed Zr₅Pb₃: space group P6_3/mcm, 16 atoms in the primitive cell, 22.38 Å³ per atom, 10.00 g/cm³", "Neighbours: Zr1 has 8 Zr (2 at 2.87 and 6 at 3.56 Å) and 6 Pb at 2.99 Å. Zr2 has 5 Pb (2 at 2.90, 1 at 3.08 and 2 at 3.12 Å) and 10 Zr (4 at 3.55, 4 at 3.56 and 2 at 3.63 Å). Pb has 9 Zr at 2.90 to 3.12 Å and 2 Pb at 3.42 Å.", "Formation energy: −0.350 eV per atom, from ω-Zr (space group P6/mmm; LDA puts this form 15 meV per atom lower than hcp Zr) and fcc Pb (space group Fm-3m).", "Magnetism: no moments. No lower state came from starting with parallel spins.", "Band gap (LDA): none, so it is a metal. The density of states at the Fermi level, averaged over about 0.1 eV, is 0.58 per eV per atom."]}, "run_times": {"this_calculation": ["LDA single point, 5 runs (16 atoms): from 13 s (150 k-points, light settings) to 25 s (324 k-points) on 4 vCPUs (Intel Xeon), summing to 1.7 min.", "LDA relaxation (16 atoms, 175 k-points, 5 steps): 11 s on 16 vCPUs (AMD EPYC).", "LDA single point with band energies (16 atoms, 175 k-points, bands at 78 k-points): 9 s on 16 vCPUs (AMD EPYC).", "Together these used 12 vCPU-minutes."]}}